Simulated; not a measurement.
{"formula": "NaLiHfO3", "space_group": "C2/c", "property": "effective masses", "method": {"name": "r²SCAN without spin–orbit coupling or phonons, as the bare bands' conductivity masses, averaged over each edge's carriers at 300 K", "program": "The DFT code and BoltzTraP2 26.3.1", "known_error": "In our tests against HSE06 with spin–orbit coupling, r²SCAN's mean masses were 8% off for the electrons of 12 semiconductors and 13% off for the holes of nine, which were mostly too light."}, "notes": ["A carrier's mass is the harmonic mean over directions.", "The distance to the next band is the least at one k-point, among the states within 0.1 eV of the edge.", "Coordinates of k are in the reciprocal axes of the conventional cell.", "The remaining notes are on the crystal's structure and ground state.", "The gap in r²SCAN is typically 20 to 30% too narrow, by our tests."], "values": {"electron_mass_mₑ": 0.85, "electron_masses_by_direction_mₑ": {"at 8° from [101]": 0.57, "along b": 0.76, "at 5° from [10−1]": 2.2}, "electron_density_of_states_mass_mₑ": 0.95, "effective_density_of_conduction_states_at_300_K_per_cm3": 2.3e+19, "conduction_bottom_at": "zone-boundary point k = (0, 1, 0)", "distance_to_the_next_conduction_band_eV": 0.74, "hole_mass_mₑ": 2.3, "hole_masses_by_direction_mₑ": {"at 7° from the normal to the bc plane": 1.1, "at 7° from c": 3.8, "along b": 5.6}, "hole_density_of_states_mass_mₑ": 2.6, "effective_density_of_valence_states_at_300_K_per_cm3": 1e+20, "valence_top_at": "Γ", "distance_to_the_next_valence_band_eV": 0.11}, "structure": {"cell": {"a": 5.786, "b": 9.263, "c": 5.565, "beta": 116.14}, "sites": [["Na", "4e", 0, 0.2416, 0.25], ["Li", "4e", 0, 0.9244, 0.25], ["Hf", "4e", 0, 0.5892, 0.25], ["O", "4c", 0.25, 0.25, 0], ["O", "8f", 0.2182, 0.4368, 0.5348]], "relaxed_in": "r²SCAN", "starting_structure": "a calculated one, made by putting other elements into a structure from the Materials Project or the Crystallography Open Database and relaxing it with the learned potential PET-OMat"}, "ground_state": {"method": "r²SCAN", "program": "dft", "energy_above_hull_meV_per_atom": 22, "magnetic_order": "none"}, "run_times": {"this_property": ["r²SCAN single point with band energies (12 atoms, 64 k-points, bands at 109 k-points): 10 s on 4 vCPUs (AMD EPYC).", "r²SCAN single point with band energies, 4 runs (12 atoms, 64 k-points): from 7 s (bands at 256 k-points) to 15 s (bands at 320 k-points) on 16 vCPUs (Intel Xeon), summing to 49 s.", "BoltzTraP2, band interpolation and Boltzmann transport (12 atoms, 5 bands, 632 irreducible k-points): 9 s on 4 vCPUs (AMD EPYC).", "Together these used 14 vCPU-minutes."]}}